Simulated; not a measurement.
{"formula": "AuInSb2", "space_group": "P2/m", "property": "optical response and colour of a metal", "method": {"name": "r²SCAN+rVV10", "program": "dft", "known_error": "In our tests on 21 metals, its reflectance near 633 nm missed the measured one by 4 percentage points in the median, but by 19 to 28 in copper, TiN and AuAl₂, and in an earlier test by 38 in VN."}, "notes": ["The spectrum is that of independent particles, without local fields or spin–orbit coupling. The free electrons' damping isn't calculated, but taken as 0.1 eV. The transitions between bands are smeared by 0.1 eV, and their lifetimes, which would smooth peaks and dips, are left out.", "A reflectance is a flat surface's at normal incidence, and the colour is that of its mirror reflection in daylight. They and ε are means over polarisations. The film is free-standing and has that mean ε, and the sunlight is AM1.5G. The sphere is far smaller than the wavelength, and a value for a range is a mean over photon energy.", "r²SCAN+rVV10 puts the filled d bands of Au too high, so any transitions from them begin too low, in a true metal by some tenths of an eV.", "The lowest plasmon is taken as the first energy at which ε₁ rises through zero with an ε₂ under 2, or under 5 if that zero is sharp. The strongest peak of energy loss can lie far higher. Over 8 eV ε₁ often grazes zero, so the plasmon can be many eV wide, and another zero could have counted. Its energy hasn't been tested against measurement."], "values": {"unscreened_plasma_energy_of_free_electrons_eV": 6.08, "least_unscreened_plasma_energy_over_polarisations_eV": 4.59, "polarisation_of_plasmon_and_onset": "in the direction in which the crystal conducts best", "lowest_plasmon_eV": 13.54, "interband_onset_eV": null, "reflectance_percent": {"450 nm": 75, "550 nm": 76, "633 nm": 75, "650 nm": 75}, "permittivity_at_633_nm": {"ε1": -22, "ε2": 29}, "interband_ε2": {"0.5 eV": 72, "0.75 eV": 79, "1 eV": 72, "1.25 eV": 56, "1.5 eV": 46, "2 eV": 28, "3 eV": 11, "5 eV": 3.6}, "plasmonic_quality_−ε1/ε2_at_633_nm": 0.74, "colour_CIELAB": {"L*": 90, "a*": 0, "b*": 1, "C*": 1}, "sunlight_absorbed_by_an_opaque_piece_percent": 23, "daylight_through_a_10_nm_film_percent": 14, "width_of_hyperbolic_range_eV": 0.0, "absorption_of_a_small_sphere_in_water_um2_per_um3": {"400 to 700 nm": 9.2, "700 to 1350 nm": 2.2}, "mean_interband_ε2_from_800_to_2500_nm": 66}, "structure": {"cell": {"a": 4.944, "b": 4.186, "c": 5.26, "beta": 107.33}, "sites": [["Au", "1a", 0, 0, 0], ["In", "1g", 0.5, 0, 0.5], ["Sb", "2n", 0.2321, 0.5, 0.7955]], "relaxed_in": "r²SCAN+rVV10", "starting_structure": "a calculated one from the Alexandria database"}, "ground_state": {"method": "r²SCAN+rVV10", "program": "dft", "energy_above_hull_meV_per_atom": 86, "magnetic_order": "none"}, "notes_on_the_results": {"notes": ["The free electrons' plasma energy is 6.08 eV (6.9 along b, 6.5 at 28° from a and 4.6 at 46° from c). The plasmon is given for light polarised in the direction in which the crystal conducts best. With the transitions between bands, the lowest plasmon lies at 13.54 eV, where that polarisation's ε₁ rises through zero and ε₂, with the free electrons' part, is 0.69.", "For light polarised in the direction in which the crystal conducts best, the ε₂ of the transitions between bands is already over 1 at 0.3 eV, the lowest energy that is looked at, so no onset is given. A clear window, in which it stays under 1 just above the plasmon, is looked for only where the plasmon lies under 5 eV.", "At 633 nm, depending on the polarisation, the reflectance runs from 72 to 80%, a contrast of 9 points by the unrounded values.", "The absorption of a small sphere of it in water has no strong, clear peak between 0.5 and 5 eV, but rises to 151 μm² per μm³ by 5 eV. The sphere's plasmon needs ε₁ near −3.5 and a small ε₂.", "From 0.54 eV to 0.99 eV, ε₁ is negative for one polarisation and positive for another, and that is the widest of several such stretches. But to count as hyperbolic it has to be larger in size than ε₂ in both, and no such range is 0.05 eV wide. Within that stretch it comes nearest at 0.67 eV, where ε is −73 + 94i along b and 12 + 79i at 47° from c."]}, "run_times": {"this_property": ["r²SCAN+rVV10 single point with independent-particle optics (4 atoms, 560 k-points, 280-point k-mesh for the optics, 63 bands, k·p interpolation between the k-points): 63 s on 4 vCPUs (AMD EPYC)."]}}